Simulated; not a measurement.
{"formula": "EuS", "space_group": "Fm-3m", "property": "sound speeds, the Debye temperature, and rough estimates of the thermal conductivity", "method": {"name": "Christoffel's equation for sound, starting from the crystal as relaxed in vdW-DF-cx", "program": "VASP 6.6.1", "run_in": "vdW-DF-cx", "by_quantity": ["Debye temperature, longitudinal speed of sound, transverse speed of sound: vdW-DF-cx, from the elastic constants"], "in_general": "The elastic constants, from strained cells in the ground state's own method, give the speeds and the Debye temperature. Cahill's model gives the conductivity of a glass, and Slack's formula a rough one for the crystal, with no scattering calculated and the anharmonicity guessed from Poisson's ratio. In our test on 51 measured crystals, with r²SCAN's elastic constants, Slack's was typically off by a factor of 2.6, either way. The ground state's own program gives the stresses. Our own scripts fit the elastic constants to them, and apply the published formulas.", "caveats": ["The ground state's runs didn't search the filling of the open d or f shell, so a state of lower energy, perhaps with a gap, may have been missed."]}, "structure": {"cell": {"a": 5.753}, "sites": [["Eu", "4a", 0, 0, 0], ["S", "4b", 0.5, 0.5, 0.5]], "relaxed_in": "vdW-DF-cx", "starting_structure": "a measured one from the Crystallography Open Database"}, "values": {"longitudinal_sound_speed_of_a_polycrystal_in_km/s": 4.29, "shear_sound_speed_of_a_polycrystal_in_km/s": 2.6, "Debye_mean_of_the_sound_speeds_in_km/s": 2.8, "highest_sound_speed_in_any_direction_in_km/s": 5.06, "lowest_sound_speed_in_any_direction_in_km/s": 2.12, "acoustic_impedance_of_a_polycrystal_in_MRayl": 27.6, "Debye_temperature_from_the_elastic_constants_in_K": 290, "least_lattice_thermal_conductivity_at_300_K_by_Cahill's_model_in_W/(m_K)": 0.6, "lattice_thermal_conductivity_at_300_K_by_Slack's_formula_in_W/(m_K)": null}, "notes_on_the_results": {"notes": ["Sound, from the elastic constants by VASP's vdW-DF-cx: in a polycrystal 4.29 km/s lengthwise and 2.60 in shear, from a bulk modulus of 60.2 GPa, a shear modulus of 43.5 GPa and a density of 6.42 g/cm³. Its acoustic impedance is 27.6 MRayl.", "The three waves' speeds in km/s are 5.06, 2.12 and 2.12 along a. Over all directions they range from 2.12 to 5.06.", "Debye temperature: 290 K, from a mean speed of 2.80 km/s, which is over the single crystal's directions and weights the slowest waves most.", "Cahill's model gives 0.60 W/(m K) at 300 K for the conductivity that its lattice would have as a glass, which is roughly the least that it could have.", "In vdW-DF-cx it is a metal, whose electrons carry and scatter heat, so Slack's estimate is left out."]}, "run_times": {"this_calculation": ["The learned potential PET-OMat, finite-difference Hessian to precondition DFT's relaxation, 3 runs (2 atoms): 1 s each on 4 vCPUs (AMD EPYC), summing to 3 s.", "VASP, vdW-DF-cx relaxation in a fixed cell for the elastic constants, 3 runs (2 atoms, 20×20×20 k-mesh, spin-polarised, 1 step): 75 s to 7.2 min each on 16 vCPUs, summing to 15 min.", "Together these used 4.1 vCPU-hours."]}}